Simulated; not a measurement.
{"formula": "SrAg(HF2)F4", "space_group": "P-1", "property": "band gap", "method": {"name": "HSE06, without phonons or spin–orbit coupling, but for the values that name the coupling", "program": "dft", "known_error": "In our one test on a compound with trivalent Cu, Ag or Au, the mixed-valent AgO, HSE06's gap was a few tenths of an eV narrower than the measured one, though it often overstates other metals' gaps between d levels."}, "notes": ["If this gap lies between the filled and the empty d levels of Ag, excitations within that shell can absorb light far below it.", "Coordinates of k are in the reciprocal axes of the conventional cell."], "structure": {"cell": {"a": 4.282, "b": 4.971, "c": 6.055, "alpha": 83.41, "beta": 69.72, "gamma": 89.66}, "sites": [["Ag", "1a", 0, 0, 0], ["Sr", "1h", 0.5, 0.5, 0.5], ["H", "1b", 0, 0, 0.5], ["F", "2i", 0.0187, 0.784, 0.449], ["F", "2i", 0.2587, 0.3312, 0.936], ["F", "2i", 0.3691, 0.8788, 0.7498]], "relaxed_in": "r²SCAN", "starting_structure": "a calculated one from the Alexandria database"}, "values": {"band_gap_eV": 3.94, "gap_type": "indirect, but nearly direct", "valence_top_at": "zone-boundary point k = (0.5, 0.5, 0.5)", "conduction_bottom_at": "zone-boundary point k = (0.5, −0.5, 0)", "least_direct_gap_eV": 3.95, "least_direct_gap_at": "zone-boundary point k = (0.5, −0.5, 0)", "band_gap_with_spin_orbit_eV": 3.93}, "ground_state": {"method": "r²SCAN", "program": "dft", "energy_above_hull_meV_per_atom": 12, "band_gap_eV": 2.25, "magnetic_order": "none"}, "notes_on_the_results": {"notes": ["The gap with spin–orbit coupling is HSE06's, less the 0.01 eV that the coupling takes from the gap in r²SCAN on this structure.", "In hindsight, the test on AgO probably shows no error of HSE06's.", "The remaining notes are on the crystal's structure and ground state.", "The crystal's relaxation began in space group P1 with 9 atoms in the primitive cell, and ended within 0.03 Å of the higher symmetry of space group P-1."]}, "run_times": {"this_property": ["HSE06 single point with band energies (9 atoms, 96 k-points, bands at 3 k-points): 24 s on 16 vCPUs (Intel Xeon).", "r²SCAN+SOC single point with band energies (9 atoms, 90 k-points, with a search for the band edges over many further k-points): 22 s on 16 vCPUs (Intel Xeon).", "Together these used 12 vCPU-minutes.", "Of these, the runs added for a study of the band edges with spin–orbit coupling (methods run: r²SCAN+SOC) used 5.9 vCPU-minutes.", "A calculation may also rest on runs that weren't added for it."]}}